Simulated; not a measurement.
{"title": "Dissociative adsorption, on bare Ta(110): GaMe₃ dissociates at its bond to Me", "sort": "dissociative adsorption", "process": "Steps of this sort occur in chemical vapour and atomic layer deposition. These molecules and this surface are one of many combinations that were calculated for comparison, and need not be a working process.", "equation": "GaMe₃ → GaMe₂* + Me*", "notation": "A star marks what is bound to the surface. Me is methyl.", "surface": "bare Ta(110)", "molecules": ["GaMe₃, trimethylgallium (TMGa)"], "series": [{"series": "on several surfaces: GaMe₃ dissociates at its bond to Me", "what_changes": "the surface", "here": "bare Ta(110)"}, {"series": "on bare Ta(110): MMe₃ dissociates at its bond to Me", "what_changes": "the central atom M", "here": "Ga"}], "method": {"slab": "The slab was cut from the bulk crystal, with 4 atomic layers. The lowest 2 are held at the bulk's places. The cell has r²SCAN+rVV10's own lattice constants. For this record DFT relaxed all but the 32 held atoms of the slab's 64 (Ta₆₄), in a periodic cell of 11.41 by 11.41 Å at 109° (1.23 nm²) that is 25 Å high.", "dft": "Plane-wave PAW DFT in our DFT code, with a cutoff of 510 eV (around which the plane waves fade out), a 3×3 mesh of k-points shifted from Γ by 0.5 and 0.5 of a step, Gaussian smearing of 0.2 eV and a dipole correction. Each gas is one molecule in a box, at the same cutoff. Structures were converged on r²SCAN+rVV10's own forces, to 0.03 eV/Å unless a doubt says otherwise, by our optimiser, in which a learned potential only chooses the next point. Each energy is then a single point with a search for lower electronic states, magnetic ones included. The values in rev-vdW-DF2 and RPBE are such single points on r²SCAN+rVV10's structures, and not those methods' own minima or saddles. RPBE has no dispersion term, so can put a state that dispersion binds, as it does a large adsorbed molecule, far too high. The values on a finer k-mesh are single points on the same structures.", "search": "Paths were searched with the potential PET-MAD (PET-MAD-S 1.6, learned from r²SCAN without spin), with D3(BJ) added. From 6 choices of reacting atoms it relaxed 224 poses with the bonds half made, tried to climb from 37 of them to saddles, and drove the bonds from 20 other starts, and found 27 paths, repeats included. The choices were of these sorts: over one Ta atom; with the molecule's Ga brought to a Ta atom bonded to ten Ta, and its C to a Ta atom bonded to ten Ta. A second learned potential made 160 further searches for saddles and relaxed 200 poses of the adsorbed gas. 8 of the lowest paths were then tried in DFT. The record gives one that runs downhill from the gas if there is one, and otherwise the lowest, preferring those without side reactions. Each saddle has a negative curvature in DFT, and was followed down on both sides. A lower path, or another reaction altogether, may exist. Any barrier between the gas and the path's start wasn't searched for in DFT.", "zero_point_terms": "They are harmonic, from the vibrations of 15 atoms at and around the reacting bonds, with all the others held. Each is for r²SCAN+rVV10's own states, and needn't suit a method whose value is between others.", "warnings": "The optimiser's points go through the program's interface for dynamics, which can warn of a trajectory's energy whenever the search jumps to an unrelated structure. A real change of electronic state at a given structure shows against its single point, and is then listed as a doubt."}, "known_errors": ["This sort of step missed our check against measurements. Against 10 barriers from the gas to the dissociation of H₂, CH₄ and NH₃ on elemental metals, derived from experiments, r²SCAN+rVV10 was off by 0.34 eV on average (55% of their mean size), and too low in 9. Of 24 differences over 0.3 eV between those cases, r²SCAN+rVV10 had the right sign in 24, and was off by 0.26 eV (35%) on average. Most of the references are for a rigid face, where ours relaxes. That of H₂ on Ru is on the way in from the gas, where ours is a later saddle. No precursor was checked.", "In 97 random steps of this kind, searched with one potential, a second search with twice the tries found a path more than 0.1 eV lower, or one with no barrier, in 16, where barriers averaged 0.9 eV. Three slower ones hadn't ended, and neither search can find a mechanism that wasn't among its routes.", "On our structures, mostly of non-metals, VASP's single points repeated 133 of r²SCAN+rVV10's barriers to 0.008 eV on average (1% of their mean size), and 159 reaction energies to 0.012 eV (1%). A finer k-mesh moved such values by under 0.01 eV on average (under 1%), and by 0.17 eV at most.", "Energies are electronic ones, extrapolated to no smearing, with no zero-point, thermal or entropy terms and no spin–orbit coupling. They hold for this slab and coverage, and the slab's size wasn't varied for this case."], "reacting_bonds": {"site_and_mechanism": "with the molecule's Ga brought to a Ta atom bonded to ten Ta, and its C to a Ta atom bonded to ten Ta", "bonds_to_break": ["Ga65–C66"], "pairs_that_the_search_drew_together": ["Ga65–Ta50", "C66–Ta62"]}, "outcome": "One saddle was found on the path.", "values": [{"quantity": "barrier", "definition": "The energy of the saddle less that of the path's start.", "eV": {"r²SCAN+rVV10": 0.08, "rev-vdW-DF2": 0.09, "RPBE": 0.12, "r²SCAN+rVV10 on a finer k-mesh": 0.08}, "agreement": "The slab's 2 methods with dispersion span 0.01 eV.", "zero_point_term_to_add_eV": {"r²SCAN+rVV10": -0.02}}, {"quantity": "saddle's energy from the gas", "definition": "The energy of the saddle less that of the reactants apart. It's negative where the saddle lies below the gas's level.", "eV": {"r²SCAN+rVV10": -2.07, "rev-vdW-DF2": -1.62, "RPBE": -0.51, "r²SCAN+rVV10 on a finer k-mesh": -2.06}, "agreement": "The slab's 2 methods with dispersion agree on the sign, and span 0.45 eV, or 22% of r²SCAN+rVV10's value. RPBE, without dispersion, has the same sign as r²SCAN+rVV10.", "zero_point_term_to_add_eV": {"r²SCAN+rVV10": -0.04}}, {"quantity": "reverse barrier", "definition": "The energy of the saddle less that of the path's end.", "eV": {"r²SCAN+rVV10": 1.16, "rev-vdW-DF2": 1.05, "RPBE": 1.01, "r²SCAN+rVV10 on a finer k-mesh": 1.17}, "agreement": "The slab's 2 methods with dispersion span 0.11 eV, or 9% of r²SCAN+rVV10's value.", "zero_point_term_to_add_eV": {"r²SCAN+rVV10": -0.01}}, {"quantity": "adsorption energy", "definition": "The energy of the path's start less that of the reactants apart. It's negative where the gas binds, before it reacts. Only places near the reacting sites were searched.", "eV": {"r²SCAN+rVV10": -2.16, "rev-vdW-DF2": -1.71, "RPBE": -0.63, "r²SCAN+rVV10 on a finer k-mesh": -2.14}, "agreement": "The slab's 2 methods with dispersion agree on the sign, and span 0.45 eV, or 21% of r²SCAN+rVV10's value. RPBE, without dispersion, has the same sign as r²SCAN+rVV10.", "zero_point_term_to_add_eV": {"r²SCAN+rVV10": -0.02}}, {"quantity": "reaction energy", "definition": "The energy of the path's end less that of the reactants apart. It's negative where the step releases energy. The product is the minimum in which this path ends, and may not be the lowest.", "eV": {"r²SCAN+rVV10": -3.23, "rev-vdW-DF2": -2.67, "RPBE": -1.52, "r²SCAN+rVV10 on a finer k-mesh": -3.22}, "agreement": "The slab's 2 methods with dispersion agree on the sign, and span 0.56 eV, or 17% of r²SCAN+rVV10's value. RPBE, without dispersion, has the same sign as r²SCAN+rVV10.", "zero_point_term_to_add_eV": {"r²SCAN+rVV10": -0.03}}], "rate_constants": {"about": "log₁₀ of rates in s⁻¹ over one saddle at one site, by harmonic transition-state theory. Each takes its method's energies, and r²SCAN+rVV10's quantum vibrations of the atoms that the zero-point terms cover, with those under 50 cm⁻¹ raised to that. The spread is that of the methods with dispersion. It isn't the whole error, since tunnelling, other paths, anharmonic motion and the other atoms' entropy are left out. None is given where a barrier is too low for the theory, or from a molecule that the method binds by under 3kT. They haven't been checked against measurements, and aren't rates of growth or etching.", "tables": [{"of": "From the path's start over the saddle. The molecule can desorb instead, so this doesn't rank gases by how readily they react.", "rates": [{"celsius": 100, "log10_per_second": {"r²SCAN+rVV10": 11.6, "rev-vdW-DF2": 11.6, "RPBE": 11.2}, "spread_in_decades": 0.0}, {"celsius": 200, "log10_per_second": {"r²SCAN+rVV10": 11.9, "rev-vdW-DF2": 11.8, "RPBE": 11.5}, "spread_in_decades": 0.1}, {"celsius": 300, "log10_per_second": {"r²SCAN+rVV10": 12.0, "rev-vdW-DF2": 12.0, "RPBE": 11.7}, "spread_in_decades": 0.0}, {"celsius": 400, "log10_per_second": {"r²SCAN+rVV10": 12.1, "rev-vdW-DF2": 12.1, "RPBE": 11.9}, "spread_in_decades": 0.0}]}, {"of": "Backwards from the path's end over the saddle.", "rates": [{"celsius": 100, "log10_per_second": {"r²SCAN+rVV10": -2.9, "rev-vdW-DF2": -1.3, "RPBE": -0.9}, "spread_in_decades": 1.6}, {"celsius": 200, "log10_per_second": {"r²SCAN+rVV10": 0.5, "rev-vdW-DF2": 1.7, "RPBE": 2.1}, "spread_in_decades": 1.2}, {"celsius": 300, "log10_per_second": {"r²SCAN+rVV10": 2.6, "rev-vdW-DF2": 3.7, "RPBE": 4.0}, "spread_in_decades": 1.1}, {"celsius": 400, "log10_per_second": {"r²SCAN+rVV10": 4.2, "rev-vdW-DF2": 5.0, "RPBE": 5.3}, "spread_in_decades": 0.8}]}]}, "notes": ["A separate search over sites and conformers found no product of this equation alone that lies more than 0.05 eV below this path's."], "states": {"about": "All of these are r²SCAN+rVV10's, unless a key names another method. An atom's number is its place in the cell, and a bonded neighbour is any atom within about 1.3 times the sum of the covalent radii, which at a saddle can be a mere contact. Energies count from the surface before the step, with any arriving gas far away. An imaginary wavenumber is from DFT's curvature along a direction that the optimiser's model gave, so its size is a lower limit. Where a molecule has no bound empty level, its LUMO is a state of its box. A d band's centre is taken from 10 eV below the Fermi level to 5 eV above. The dipole is the whole cell's, and is positive where its positive end is on top.", "in_order": [{"state": "the surface before the step", "is": "a minimum", "bonded_neighbours_Å": {"Ta50": "10 Ta at 2.78 to 3.30", "Ta62": "10 Ta at 2.78 to 3.29"}, "bader_charges_e": {"Ta50": -0.13, "Ta62": -0.13}, "work_function_eV": 4.98, "d_band_centres_from_the_fermi_level_eV": {"Ta50": 0.65, "Ta62": 0.65}, "dipole_e_Å": 0.04}, {"state": "the arriving gas", "is": "a molecule of GaC₃H₉", "lengths_Å": {"Ga65–C66": 1.96}, "bonded_neighbours_Å": {"Ga65": "C66 1.96, C70 1.96, C74 1.96", "C66": "H69 1.09, H67 1.09, H68 1.09, Ga65 1.96"}, "bader_charges_e": {"Ga65": 1.31, "C66": -0.41}, "homo_lumo_gap_eV": {"r²SCAN+rVV10": 5.43}}, {"state": "the path's start", "is": "a minimum", "energy_eV": -2.16, "lengths_Å": {"Ga65–C66": 2.17, "Ga65–Ta50": 2.78, "C66–Ta62": 2.33}, "bonded_neighbours_Å": {"Ta50": "H72 2.11, C70 2.36, Ga65 2.78, 10 Ta at 2.86 to 3.40", "Ta62": "H67 2.13, C66 2.33, Ga65 2.75, 10 Ta at 2.87 to 3.45", "Ga65": "C74 1.96, C70 2.16, C66 2.17, Ta62 2.75, Ta50 2.78, Ta51 2.79", "C66": "H68 1.09, H69 1.09, H67 1.14, Ga65 2.17, Ta62 2.33"}, "bader_charges_e": {"Ta50": 0.35, "Ta62": 0.33, "Ga65": 0.62, "C66": -0.56, "sum over the atoms from the gas": -0.81}, "work_function_eV": 4.34, "dipole_e_Å": 0.46, "other_bonds_since_the_reactants": "Ta50–C70, Ta50–H72, Ta51–Ga65, Ta62–Ga65 and Ta62–H67 formed"}, {"state": "the saddle", "is": "a saddle", "energy_eV": -2.07, "lengths_Å": {"Ga65–C66": 2.41, "Ga65–Ta50": 2.72, "C66–Ta62": 2.29}, "imaginary_wavenumber_per_cm": 95, "bonded_neighbours_Å": {"Ta50": "H72 2.12, C70 2.43, Ga65 2.72, 10 Ta at 2.86 to 3.38", "Ta62": "C66 2.29, Ga65 2.80, 10 Ta at 2.87 to 3.43", "Ga65": "C74 1.96, C70 2.12, C66 2.41, Ta50 2.72, Ta62 2.80, Ta51 2.82", "C66": "H68 1.10, H67 1.10, H69 1.10, Ta62 2.29, Ga65 2.41"}, "bader_charges_e": {"Ta50": 0.3, "Ta62": 0.37, "Ga65": 0.59, "C66": -0.55, "sum over the atoms from the gas": -0.87}, "work_function_eV": 4.35, "dipole_e_Å": 0.46, "other_bonds_since_the_reactants": "Ta50–C70, Ta50–H72, Ta51–Ga65 and Ta62–Ga65 formed"}, {"state": "the path's end", "is": "a minimum", "energy_eV": -3.23, "lengths_Å": {"Ga65–C66": 5.35, "Ga65–Ta50": 2.65, "C66–Ta62": 2.45}, "bonded_neighbours_Å": {"Ta50": "H72 2.16, C70 2.42, Ga65 2.65, 10 Ta at 2.81 to 3.45", "Ta62": "H68 2.26, C66 2.45, 10 Ta at 2.77 to 3.33", "Ga65": "C74 1.96, C70 2.11, Ta50 2.65, Ta55 2.69, Ta51 3.16, Ta54 3.25", "C66": "H67 1.11, H69 1.11, H68 1.12, Ta61 2.39, Ta62 2.45, Ta57 2.45"}, "bader_charges_e": {"Ta50": 0.28, "Ta62": 0.15, "Ga65": 0.36, "C66": -0.66, "sum over the atoms from the gas": -1.19}, "work_function_eV": 4.31, "dipole_e_Å": 0.49, "other_bonds_since_the_reactants": "Ta50–C70, Ta50–H72, Ta51–Ga65, Ta54–Ga65, Ta55–Ga65, Ta57–C66, Ta61–C66 and Ta62–H68 formed"}]}, "structures": {"about": "Positions in Å of the reacting groups and the atoms that hold them, with the vacuum along +z. The slab is periodic in its plane, so two bonded atoms may be printed a cell apart. The minima and saddles are r²SCAN+rVV10's.", "the path's start": "Ta50 2.89 8.10 13.15; Ta51 1.92 10.78 12.86; Ta54 5.75 8.06 12.87; Ta55 4.75 10.75 12.88; Ta57 -1.91 5.36 12.85; Ta61 0.94 5.41 12.82; Ta62 -0.02 8.09 13.21; Ga65 1.44 9.32 15.19; C66 -0.26 8.02 15.53; H67 -1.19 7.73 14.94; H68 -0.67 8.69 16.28; H69 0.06 7.09 16.01; C70 3.01 7.86 15.49; H71 3.67 8.45 16.12; H72 3.73 7.23 14.87; H73 2.49 7.12 16.11; C74 1.53 10.39 16.83; H75 2.43 11.02 16.81; H76 0.66 11.04 16.91; H77 1.58 9.74 17.71", "the saddle": "Ta50 2.92 8.11 13.09; Ta51 1.90 10.78 12.87; Ta54 5.77 8.05 12.87; Ta55 4.74 10.75 12.89; Ta57 -1.93 5.34 12.85; Ta61 0.93 5.39 12.87; Ta62 0.05 8.12 13.11; Ga65 1.59 9.21 15.19; C66 -0.08 7.47 15.31; H67 -1.18 7.60 15.36; H68 0.25 7.83 16.30; H69 0.12 6.39 15.35; C70 3.10 7.75 15.48; H71 3.77 8.29 16.15; H72 3.82 7.21 14.78; H73 2.60 6.95 16.03; C74 1.38 10.15 16.90; H75 2.06 11.00 16.91; H76 0.36 10.52 16.99; H77 1.61 9.50 17.74", "the path's end": "Ta50 2.88 8.07 13.18; Ta51 1.91 10.75 12.88; Ta54 5.67 8.09 12.89; Ta55 4.78 10.79 12.88; Ta57 -1.89 5.38 12.94; Ta61 0.99 5.32 12.87; Ta62 -0.05 8.06 12.90; Ga65 3.84 9.61 15.11; C66 -0.34 6.32 14.59; H67 -1.26 5.94 15.10; H68 -0.25 7.34 15.03; H69 0.48 5.74 15.08; C70 2.81 7.84 15.59; H71 3.55 7.41 16.27; H72 2.48 6.95 14.99; H73 1.94 8.16 16.17; C74 4.31 10.34 16.86; H75 4.95 9.64 17.40; H76 4.84 11.29 16.75; H77 3.40 10.51 17.44"}, "run_times": ["search for the step's paths with the learned potential PET-MAD and D3(BJ) (77 atoms): 2,220 s on 16 vCPUs (Intel Xeon).", "first guesses at the step's saddles with the learned potential PET-MAD and D3(BJ) (77 atoms): 203 s on 16 vCPUs (Intel Xeon).", "searches for saddles and their ends with a learned potential, and not DFT, 3 runs (77 atoms): 17 to 277 s each on one shared H100.", "turning groups about their bonds, with no energies: 2 s on 4 vCPUs (Intel Xeon).", "relaxations with a learned potential, and not DFT, 2 runs (77 atoms): 32 to 43 s each on one shared H100.", "checks of the proposed structures with the learned potential PET-MAD and D3(BJ), 2 runs (77 atoms): 14 to 67 s each on 8 vCPUs (Intel Xeon).", "r²SCAN+rVV10 relaxation in our DFT code, with the learned potential PET-MAD choosing the steps, 9 runs (64 to 77 atoms): 187 to 926 s each on 16 vCPUs (AMD EPYC, Intel Xeon).", "r²SCAN+rVV10 single point in our DFT code, with a search for lower electronic states, 12 runs (64 to 77 atoms): 1,110 to 4,768 s each on 16 vCPUs (AMD EPYC, Intel Xeon, Intel Xeon 6975P-C, Intel Xeon Platinum 8375C).", "r²SCAN+rVV10 relaxation of a molecule in our DFT code, with the learned potential PET-MAD choosing the steps (13 atoms): 26 s on 8 vCPUs (AMD EPYC).", "r²SCAN+rVV10 single point of a molecule in our DFT code, with a search for lower electronic states, 2 runs (13 atoms): 27 to 56 s each on 8 vCPUs (AMD EPYC, Intel Xeon).", "r²SCAN+rVV10 search for saddles and their ends in our DFT code, with the learned potential PET-MAD choosing the steps (77 atoms): 8,665 s on 16 vCPUs (AMD EPYC).", "search for the lowest product with the learned potential PET-MAD and D3(BJ) (77 atoms): 234 s on 16 vCPUs (AMD EPYC).", "rev-vdW-DF2 single point of a molecule in our DFT code, with a search for lower electronic states (13 atoms): 32 s on 8 vCPUs (Intel Xeon).", "RPBE single point of a molecule in our DFT code, with a search for lower electronic states (13 atoms): 15 s on 8 vCPUs (AMD EPYC).", "rev-vdW-DF2 single point in our DFT code, with a search for lower electronic states (64 atoms): 635 s on 16 vCPUs (AMD EPYC).", "RPBE single point in our DFT code, with a search for lower electronic states (64 atoms): 1,653 s on 16 vCPUs (Intel Xeon).", "r²SCAN+rVV10 single point in our DFT code, with a search for lower electronic states (64 atoms): 3,279 s on 32 vCPUs (Intel Xeon).", "rev-vdW-DF2 single points on 3 structures in our DFT code, with a search for lower electronic states (77 atoms): 3,928 s on 16 vCPUs (Intel Xeon 6975P-C).", "RPBE single points on 3 structures in our DFT code, with a search for lower electronic states (77 atoms): 1,823 s on 16 vCPUs (AMD EPYC).", "a run of our DFT code that needed more memory (77 atoms): 909 s on 32 vCPUs (Intel Xeon).", "r²SCAN+rVV10 single points on 3 structures in our DFT code, with a search for lower electronic states (77 atoms): 4,390 s on 60 vCPUs (AMD EPYC).", "r²SCAN+rVV10 force constants by finite differences in our DFT code, 4 runs (64 to 77 atoms): 818 to 14,921 s each on 16 vCPUs (AMD EPYC, Intel Xeon).", "r²SCAN+rVV10 force constants by finite differences in our DFT code (13 atoms): 409 s on 8 vCPUs (Intel Xeon)."]}